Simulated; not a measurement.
{"property": "adsorption energy", "adsorbate": "NH3", "adsorbate_name": "ammonia", "adsorbate_formula": "H3N", "surface": "a free sheet of graphene", "series": ["Adsorption of the hydrides of C, N, O and F on a free sheet of graphene, changing the element", "Adsorption of the hydrides of group 15 on a free sheet of graphene, changing the element", "Adsorption of NHx on a free sheet of graphene, changing the number of H", "Adsorption of NH3 on layered materials, changing the material"], "definition": "The energy of the slab with one adsorbate, less those of the relaxed clean slab and the free adsorbate, so that a negative one means binding. It has no zero-point, thermal or spin–orbit term.", "method": "Plane-wave PAW DFT, with a dipole correction and Gaussian smearing of 0.2 eV, extrapolated to none. r²SCAN+rVV10 relaxed the slabs at a cutoff of 570 eV with a shifted 3×3 mesh. rev-vdW-DF2 and RPBE-D3 are self-consistent single points on those structures, at 510 eV. D3 is the dftd3 library's, with zero damping for RPBE. The free adsorbate is in a box, at Γ with 0.01 eV of smearing. The DFT code's cutoffs are the middle of a smooth edge, and its single points have its search for lower electronic states. The slab's runs have no spin.", "slab": "The sheet has the bulk crystal's lattice, and one atom is held so that it can't drift. Its cell has 50 C, and one adsorbate on one side, which is 0.77 per nm².", "search": "The learned potential PET-MAD with D3 and another learned potential proposed poses from 208 starts and 48 further moves. DFT took a few steps in 10 trials, and went on to relax 4. The search was for the whole molecule, and didn't look for its reactions, whose products may lie much lower. Starts were put in contact, so a barrier may lie between the gas and a structure here.", "known_errors": "Against 9 measured energies of hydrocarbons, N₂ and CO on graphite or graphene, r²SCAN+rVV10 passed our check. It missed them by 0.01 eV on average (3% of their mean), and changes between like cases by 0.02 eV (7%). The other methods' errors in the energies were 6% in rev-vdW-DF2 and 6% in RPBE-D3. In 76 adsorptions of molecules on silicon and, less often, its oxide and nitride, mostly weak ones, the mean differences from our values corrected to CCSD(T) were 8% (0.05 eV) for r²SCAN+rVV10, 10% for rev-vdW-DF2, 12% for ωB97M-V, 15% for RPBE-D3 and 17% for HSE06-D3. In 70 random cases, two searches that were at least as thorough as this one differed by over 0.05 eV in five (by up to 1.2 eV, or about 50%), and in a sixth only one of them found a minimum with the molecule whole. So a lower structure is missed in a few per cent or more. In 25 cases, 1.3 to 2 times the area moved the energy by 0.02 eV on average (1%), and 0.19 at most. In 27 cases on nine crystalline faces, a slab half as thick again moved it by 0.01 eV on average (1%) and 0.08 at most, but on rutile TiO₂(110) the thickness moved it by up to 0.3 eV (12%).", "adsorption_energy_eV": {"r²SCAN+rVV10": -0.14, "rev-vdW-DF2": -0.13, "RPBE-D3": -0.14}, "agreement": "The 3 functionals agree on the sign. They span 0.01 eV, or 7% of r²SCAN+rVV10's value.", "in_r²SCAN+rVV10": {"geometry": {"about": "A bond here is a distance within 0.4 Å of the sum of two covalent radii, or 0.3 Å with H.", "binding": "No atom of it is within bonding distance of the surface, and it has no ordinary hydrogen bond.", "pair_that_comes_nearest_to_a_bond_ang": {"adsorbate H to surface C": 2.86}, "height_of_its_lowest_N_over_the_outermost_C_ang": 3.19, "its_most_changed_bonds_free_and_adsorbed_ang": {"N–H": [[1.013, 1.014], [1.013, 1.014], [1.013, 1.013]]}, "largest_move_in_the_slab_but_for_H_ang": {"C": 0.03}, "shortest_distance_to_its_periodic_images_ang": 10.67}, "parts_of_the_energy_eV": {"straining_the_slab": 0.0, "straining_the_adsorbate": 0.0, "joining_the_two_in_those_shapes": -0.14}, "rVV10's_term_within_the_whole_eV": -0.08, "bader_charges_e": {"net_on_the_adsorbate's_atoms": 0.0}, "dipole_of_the_free_adsorbate_debye": 1.5, "work_function_clean_and_covered_eV": [4.27, 4.17], "vibrations": {"about": "Harmonic and unscaled. The slab is fixed. Modes against the surface are rough, and those under 100 cm⁻¹ aren't listed.", "free_per_cm": [3594, 3594, 3467, 1668, 1667, 1039], "adsorbed_per_cm": [3590, 3582, 3459, 1661, 1659, 1041, 119, 108], "change_of_zero_point_energy_on_adsorption_eV": 0.02}, "structure": {"about": "In Å, from the slab's nearest atom, with z along the outward normal.", "cell_ang": [[12.274, 0.0, 0.0], [-6.137, 10.629, 0.0], [0.0, 0.0, 17.0]], "adsorbate": ["N -0.77 1.06 3.21", "H -1.55 0.49 2.89", "H 0.06 0.66 2.78", "H -0.68 0.91 4.20"], "nearest_atoms_of_the_slab": ["C 0.00 0.00 0.00", "C -1.23 0.71 -0.01", "C 1.23 0.71 0.01", "C -2.45 0.00 0.00", "C -1.23 2.13 0.00", "C 1.23 2.13 0.01", "C 0.00 -1.42 0.01", "C 0.00 2.83 0.00", "C -2.45 -1.42 0.01", "C -3.68 0.71 0.01", "C 2.46 0.00 0.01", "C -2.45 2.83 0.00"]}}, "orbital_levels_from_the_vacuum_eV": {"about": "An empty level within 1.2 eV of the vacuum is left out.", "r²SCAN+rVV10": {"free_adsorbate": {"highest_filled": -6.49}}}, "runs_below": "They are those on the slab with its adsorbate, and any that ran out of memory. The references' had like inputs, and are left out with their warnings. The first steps were stopped after six on purpose, which the DFT code can call a failure.", "run_times": ["relaxations with a learned potential, and not DFT (54 atoms): 12 s on one shared H100.", "search for poses with the learned potential PET-MAD-S 1.6.0 and D3 (54 atoms): 635 s on 16 vCPUs (AMD EPYC).", "r²SCAN+rVV10 first steps from several poses in the DFT code, 3 runs (54 atoms): 199 to 329 s each on 8 vCPUs (AMD EPYC).", "r²SCAN+rVV10 relaxation, 5 runs (54 atoms): 33 to 231 s each on 8 vCPUs (AMD EPYC).", "r²SCAN+rVV10 forces at displaced structures, for vibrations, in the DFT code (54 atoms): 479 s on 8 vCPUs (AMD EPYC).", "r²SCAN+rVV10 single point, 3 runs (54 atoms): 41 to 95 s each on 8 vCPUs (AMD EPYC).", "rev-vdW-DF2 and RPBE single points (54 atoms): 35 s on 8 vCPUs (AMD EPYC)."]}